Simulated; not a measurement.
{"formula": "SiHTe", "space_group": "C2/m", "property": "band gap", "method": {"name": "HSE06, without phonons or spin–orbit coupling, but for the values that name the coupling", "program": "dft", "known_error": "In our tests on 150 semiconductors to which it gave 1 to 4 eV, HSE06 missed the measured gap by 0.3 eV on average, and was up to about 1 eV too narrow in ionic ones."}, "notes": ["HSE06's band edges were sought on its k-mesh, at points where the ground state's bands lie at or near their edges, and where its own levels pointed to a narrower gap. So a place that symmetry doesn't fix is usually taken from those bands, and is only rough.", "The change that spin–orbit coupling makes to the gap is from HSE06 made self-consistent with it.", "Coordinates of k are in the reciprocal axes of the conventional cell."], "values": {"band_gap_eV": 2.54, "gap_type": "indirect", "valence_top_at": "near k = (0, 0.18, 0.5)", "conduction_bottom_at": "zone-boundary point k = (0.5, 0.5, −0.5)", "least_direct_gap_eV": 2.61, "least_direct_gap_at": "zone-boundary point k = (0, 0, 0.5)", "band_gap_with_spin_orbit_eV": 2.52, "least_direct_gap_with_spin_orbit_eV": 2.56}, "structure": {"cell": {"a": 12.004, "b": 3.819, "c": 9.062, "beta": 128.4}, "sites": [["Si", "4i", 0.0448, 0, 0.4179], ["H", "4i", 0.2032, 0, 0.5506], ["Te", "4i", 0.4429, 0, 0.1871]], "relaxed_in": "r²SCAN+rVV10", "starting_structure": "a calculated one from the Alexandria database"}, "ground_state": {"method": "r²SCAN+rVV10", "program": "dft", "energy_above_hull_meV_per_atom": 54, "band_gap_eV": 2.02, "band_gap_with_spin_orbit_eV": 2.01, "magnetic_order": "none"}, "run_times": {"this_property": ["HSE06 single point with band energies, 2 runs (6 atoms): 10 s (24 k-points, bands at 1 k-point) and 14 s (60 k-points, bands at 10 k-points) on 16 vCPUs (Intel Xeon).", "HSE06+SOC single point with band energies (6 atoms, 24 k-points, bands at 1 k-point): 32 s on 16 vCPUs (Intel Xeon).", "Together these used 15 vCPU-minutes."]}}